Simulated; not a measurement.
{"formula": "La4SnGe", "space_group": "P2_1/m", "property": "Bader charges", "method": {"name": "r²SCAN, with Bader's analysis of the density", "program": "our DFT code", "known_error": "In our tests on over 100 crystals, our DFT code's and VASP's mean charges of an element differed by 0.01 e in the median, and by about 0.3 e at most, in perchlorates, where our DFT code's match a calculation with all the electrons."}, "notes": ["Sites are numbered by element in the order of the structure's list, and are given only where an element's atoms differ by 0.05 e or more.", "A Bader charge is not an oxidation state: in a salt it's usually smaller, and in an alloy it also counts how the atoms share the space.", "Our own script averages the atoms' charges, and gives any maximum of the density on a bond between two like atoms of a non-metal or metalloid to those atoms.", "The values leave out spin–orbit coupling.", "The remaining notes are on the crystal's structure and ground state.", "r²SCAN can give a metal moments that are too large, or that the real one lacks, and can choose the wrong order."], "caution": "Some of these results are doubtful; see the notes after them.", "values": {"mean_charges_e": null}, "structure": {"cell": {"a": 6.026, "b": 7.012, "c": 9.18, "beta": 101.34}, "sites": [["La", "2e", 0.1648, 0.25, 0.05], ["La", "2e", 0.7908, 0.25, 0.631], ["La", "4f", 0.3203, 0.5253, 0.7414], ["Sn", "2e", 0.2264, 0.25, 0.4166], ["Ge", "2e", 0.6565, 0.25, 0.9485]], "relaxed_in": "r²SCAN", "starting_structure": "a calculated one from the Alexandria database"}, "ground_state": {"method": "r²SCAN", "program": "our DFT code", "energy_above_hull_meV_per_atom": 70, "magnetic_order": "antiferromagnetic", "kind_of_order_is_decided_in_this_method": false}, "notes_on_the_results": {"notes": ["A run for this analysis departs from the ground state's: a moment differs by 0.23 μB. So one of the two isn't converged, or they are in different states. For that reason its figures, which follow, don't count as the crystal's values.", "Bader charges, in e, as each element's mean: La +0.93, Sn −1.85 and Ge −1.88.", "Where an element's atoms differ, their charges by site are: La1 +1.09, La2 +1.02 and La3 +0.81.", "The atoms' regions have mean volumes, in Å³, of: La 28.2, Sn 43.3 and Ge 34.3.", "The remaining notes are on the crystal's structure and ground state.", "The magnetic order is undecided, since the lowest states are too close to rank with confidence."]}, "run_times": {"this_property": ["Our DFT code, r²SCAN single point with Bader charges, 2 runs (24 atoms, 120 k-points, spin-polarised): 4.6 to 8.1 min each on 16 vCPUs (AMD EPYC)."]}}